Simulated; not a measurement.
{"formula": "La13Al2", "space_group": "P-1", "property": "plasma frequency and Fermi velocity", "method": {"name": "r²SCAN", "program": "The DFT code and BoltzTraP2 26.3.1", "known_error": "In our tests on 28 metals, its plasma frequencies missed the measured ones by 13% in the median and were mostly too high, most of all in the magnets Fe and FeSn, at 1.7 and 2.6 times the measured."}, "notes": ["BoltzTraP2 interpolated the bands from 4561 irreducible k-points. The sums over the Fermi surface are at 300 K, without spin–orbit coupling. The plasma frequency is Drude's, unscreened. All electrons are taken to have one mean free path λ, which isn't calculated. Correlations that make electrons heavier are left out.", "These are the figures of the magnetic order that is given, and can change much with that order."], "caution": "The crystal's structure or ground state is in some doubt; see the notes after the results.", "values": {"plasma_frequency_eV": 1.53, "rms_fermi_velocity_1e5_m_per_s": 1.67, "resistivity_times_mean_free_path_1e-16_ohm_m2": 38.0, "lowest_plasma_frequency_eV": 1.44, "highest_plasma_frequency_eV": 1.66, "resistivity_times_mean_free_path_along_best_axis_1e-16_ohm_m2": 32.8, "resistivity_times_mean_free_path_along_worst_axis_1e-16_ohm_m2": 42.5, "spin_polarisation_of_current_percent": 2}, "structure": {"cell": {"a": 6.632, "b": 8.937, "c": 9.793, "alpha": 63.37, "beta": 88.27, "gamma": 85.91}, "sites": [["La", "1a", 0, 0, 0], ["La", "2i", 0.1525, 0.2088, 0.2623], ["La", "2i", 0.1936, 0.4071, 0.8226], ["La", "2i", 0.2684, 0.5045, 0.4106], ["La", "2i", 0.2956, 0.6415, 1.0021], ["La", "2i", 0.3149, 0.8438, 0.5884], ["La", "2i", 0.4912, 0.0895, 0.787], ["Al", "2i", 0.0384, 0.1644, 0.6269]], "relaxed_in": "r²SCAN", "starting_structure": "a calculated one from the Alexandria database"}, "ground_state": {"method": "r²SCAN", "program": "dft", "energy_above_hull_meV_per_atom": 39, "magnetic_order": "ferromagnetic", "kind_of_order_is_decided_in_this_method": false}, "notes_on_the_results": {"notes": ["The plasma frequency is 1.66 eV at 8° from [1−10], 1.49 at 21° from [110] and 1.44 at 14° from c, with a root mean square of 1.53.", "The resistivity times λ is 32.8 × 10⁻¹⁶ Ω m² at 7° from [1−10], 39.9 at 21° from [110] and 42.5 at 16° from c, with a harmonic mean of 38.0.", "The mean plasma frequency is 1.10 eV for the majority spin and 1.07 eV for the minority spin, which add in squares. In these sums the two spins have 0.56 and 0.55 states per eV and atom, with root-mean-square velocities of 1.68 and 1.66 × 10⁵ m/s. With one relaxation time, the current's spin polarisation is 2%, in favour of the majority spin.", "The remaining notes are on the crystal's structure and ground state.", "The magnetic order is undecided, since the lowest states are too close to rank with confidence. DFT often gives a metal weak moments that the real one lacks, so this one's may not be real."]}, "run_times": {"this_property": ["r²SCAN single point with band energies, 17 runs (15 atoms, 180 k-points, spin-polarised): from 10 min (bands at 211 k-points) to 17 min (bands at 562 k-points) on 16 vCPUs (AMD EPYC), summing to 4.0 h.", "BoltzTraP2, band interpolation and Boltzmann transport, 4 runs (15 atoms): from 5 s (26 bands, 82 irreducible k-points) to 22 s (26 bands, 1,666 irreducible k-points) on 4 vCPUs (AMD EPYC), summing to 40 s.", "BoltzTraP2, band interpolation and Boltzmann transport (15 atoms, 26 bands, 4,561 irreducible k-points): 58 s on 32 vCPUs (AMD EPYC).", "Together these used 65 vCPU-hours."]}}